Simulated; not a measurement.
{"film": "amorphous Al₂SiO₅", "guest": "Rh", "charge": "0", "method": "Plane-wave PAW DFT in our DFT code, at Γ, in fixed periodic cells with one added atom of the guest. Many starts were proposed by a learned potential, and r²SCAN found every structure here, with a cutoff of 330 eV, coarse grids and a held total spin. Energies are single points at those structures, with a free spin and the program's search for lower electronic states, in r²SCAN, r²SCAN+rVV10 and PBEsol at 570 eV, and in HSE06 and DD-PBE0 at 510 eV. (The cutoffs are smooth, and the program's warnings quote their upper ends, 10% higher.) Another method may prefer another site, spin or path than r²SCAN's. DD-PBE0 is PBE0 with 1/ε∞ of exact exchange, here 0.39. A full shell with a wide gap was tested for a magnetic state only in r²SCAN. There is no spin–orbit coupling, and no thermal or zero-point term. A cell's highest filled and lowest empty Kohn–Sham levels are given where they lie at the guest, shifted for its images, which can put them outside the gap.", "cells": "The film is modelled by 6 periodic cells, with no surface, which were chosen from 8 for a low energy, a wide gap and few dangling bonds. First the learned potential PET-MAD-S 1.6 quenched them from the melt at a median rate of about 70 K/ps, with springs to keep hot anions from pairing. r²SCAN, in an earlier build of our DFT code, then aged each by keeping whichever of over 100 local disturbances lowered it, and r²SCAN+rVV10 relaxed it to zero stress. This record uses 2 of them.", "check_against_measurements": "This film and charge haven't been checked. In the method's main check, which it missed, singly charged ions' barriers in SiO₂ and As₂Se₃ were about a quarter too low. Six looser comparisons were from 56% too low to 31% too high, and four disputed or doubtful measurements were missed by factors of 2 to 9.", "known_errors": "Cells' barriers scatter by a median 21% of their mean. A missed chain leaves a barrier too high, and a missed site too low. Searched twice as hard from another seed, 11 barriers under 2.8 eV moved by a mean of 7% (37% at worst). Higher ones are usually too high: 11 moved by a mean of 12% (39% at worst), mostly downwards. The RPA, at r²SCAN's structures, differed from 113 full shells' barriers by a mean of 4%, and VASP's r²SCAN from 14 barriers by 1%. In cells four times as large, 9 barriers at charge +1 moved by a mean of 1.4%, and 3 other saddles weren't found again. Real films have rarer and deeper traps, and other defects, than a few small cells do.", "film_alone": {"atoms_in_a_cell": {"Al": 28, "O": 70, "Si": 14}, "density_g_per_cm3": 2.85, "r²SCAN_permittivity_at_Γ_as_a_median_of_three_cells": {"static": 6.53, "optical": 2.55}, "gap_at_Γ_eV": {"r²SCAN": 4.64, "r²SCAN+rVV10": 4.55, "PBEsol": 3.92, "HSE06": 5.75, "DD-PBE0": 7.94}}, "definitions": "A cell's barrier is the highest top on the lowest chain of hops found that takes the guest from its lowest site to a site at least 10 Å away, and counts from the lowest site. The search, in r²SCAN, pulled the guest from the low sites in many directions, ran elastic bands between some of them, converged the saddles that mattered, and relaxed to both sides of each. The other methods were run only at the first site and r²SCAN's one or two highest tops, so they can miss their own highest. It's that atom's own barrier, with no field and no other defect. The charge is the whole cell's, and the barrier has no correction for its images. The film's strain energy is that of its atoms as they stand, with the guest taken away, over the untouched film. Its lasting change compares the last site with the first, each emptied and relaxed. Two of the film's atoms count as bonded up to 0.33 Å over their covalent radii's sum, unless both are Si, Ge, B or P and they share two or more N, O or C neighbours. A bond is listed as broken or made only if their distance also changes by over 0.5 Å, and a metal's contacts with metals, Si or Ge aren't listed.", "this_charge's_mean_energy_over_the_stablest_at_mid-gap_eV": {"r²SCAN": 0.29, "HSE06": 0.67}, "mean_barrier_eV": {"r²SCAN": 1.97, "r²SCAN+rVV10": 1.96, "PBEsol": 1.65, "HSE06": 1.94, "DD-PBE0": 1.97}, "methods_spread_percent_of_r²SCAN's": 16, "methods_agree_on_the_cells'_order": false, "rates": {"about": "log₁₀ of the rate a second of such a move, from each method's mean barrier, with an assumed prefactor of 10¹³ a second, no field, and the film and the charge unchanged. An error of 0.2 eV is 1.5 powers of ten at 400 °C.", "100 °C": {"r²SCAN": -13.6, "r²SCAN+rVV10": -13.5, "PBEsol": -9.3, "HSE06": -13.2, "DD-PBE0": -13.6, "r²SCAN's_slowest_and_fastest_cells": [-14.6, -12.6]}, "400 °C": {"r²SCAN": -1.7, "r²SCAN+rVV10": -1.7, "PBEsol": 0.6, "HSE06": -1.5, "DD-PBE0": -1.7, "r²SCAN's_slowest_and_fastest_cells": [-2.3, -1.2]}}, "by_cell": {"cell 1": {"search": "200 pulls and 14 bands met 102 sites and 18 converged saddles, in 7,583 force calls, of which the last 4,177 gained little or nothing.", "barrier_eV": {"r²SCAN": 1.9, "r²SCAN+rVV10": 1.9, "PBEsol": 1.45, "HSE06": 1.9, "DD-PBE0": 2.02}, "r²SCAN": {"lowest_site": {"film's_bonds_changed": {"made": {"Al–O": 1}}, "neighbours_Å": "O 2.17, O 2.23, Al 2.34, O 2.40, O 2.67", "guest's_Bader_charge_e": 0.01, "cell's_moment_μB": 1.0, "guest's_Hirshfeld_moment_μB": 0.94, "highest_filled_level": {"over_the_film's_valence_edge_eV": 2.85, "share_on_the_guest": 0.84}, "film's_strain_energy_eV": 0.89, "atoms_within_3.6_Å_of_the_guest_xyz": "O 1.07 -1.15 -1.51; O -1.48 0.82 1.45; Al -1.92 -0.88 1.01; O 0.85 -0.33 2.22; O -1.14 -0.13 -2.41; Si 0.19 -0.94 -2.87; O -0.17 3.03 -0.08; O -2.74 -1.61 -0.43; O -1.21 -1.98 2.32; O 3.01 1.49 -0.78; Si -0.05 -1.23 3.24; Al 2.04 -2.55 -1.20; Si 1.78 0.89 2.87; Al -2.87 -0.36 -2.04"}, "highest_top": {"distance_from_the_lowest_site_Å": 4.6, "film's_bonds_changed_since_then": {"broken": {"Al–O": 1}}, "neighbours_Å": "O 2.18, O 2.18, Si 2.36, O 2.39, Al 2.42", "guest's_Bader_charge_e": -0.14, "cell's_moment_μB": 1.0, "guest's_Hirshfeld_moment_μB": 0.78, "highest_filled_level": {"over_the_film's_valence_edge_eV": 2.8, "share_on_the_guest": 0.78}, "lowest_empty_level": {"over_the_film's_valence_edge_eV": 3.81, "share_on_the_guest": 0.62}, "film's_strain_energy_eV": 0.93, "atoms_within_3.6_Å_of_the_guest_xyz": "O 1.34 -1.43 0.96; O -0.62 0.84 -1.92; Si -0.42 -0.78 -2.19; O -1.05 -1.83 -1.12; Al 1.69 0.20 1.72; Si 0.13 -1.81 2.02; O 0.13 -0.30 2.70; O -1.33 2.42 0.37; Al -0.70 2.43 -1.22; Al -2.30 -1.68 0.05; O 2.60 1.29 0.58; O -1.41 -2.18 1.57; O 0.98 -1.33 -2.75; O 1.04 2.99 -0.90; O -3.36 -0.38 -0.25"}, "hops": [{"top_eV": 1.6, "top_is": "the highest point of a pull or a band, as no saddle converged", "neighbours_at_the_top_Å": "O 2.11, O 2.21, Al 2.26, O 2.52", "next_site_eV": 0.57, "neighbours_there_Å": "O 2.13, O 2.20, O 2.39, Al 2.40, O 2.56, Al 3.13", "guest_moves_Å": 3.7, "film's_largest_move_Å": 0.5, "lesser_sites_passed": 1}, {"top_eV": 1.9, "neighbours_at_the_top_Å": "O 2.18, O 2.18, Si 2.36, O 2.39, Al 2.42", "next_site_eV": 0.64, "neighbours_there_Å": "O 2.01, O 2.07, Si 2.17, O 2.58, Al 2.85", "guest_moves_Å": 3.4, "film's_largest_move_Å": 0.7, "lesser_sites_passed": 2}, {"top_eV": 1.72, "neighbours_at_the_top_Å": "O 2.14, O 2.19, Al 2.33, O 2.36, Al 2.44, O 2.59", "next_site_eV": 0.87, "neighbours_there_Å": "O 2.15, O 2.26, O 2.58, Al 2.59, Al 2.60, Al 2.75", "guest_moves_Å": 3.3, "film's_largest_move_Å": 0.9, "lesser_sites_passed": 5}, {"top_eV": 1.32, "neighbours_at_the_top_Å": "O 2.30, O 2.53, O 2.58, Al 2.62, Al 3.00", "next_site_eV": 1.14, "neighbours_there_Å": "O 2.30, O 2.35, Al 2.58", "guest_moves_Å": 1.8, "film's_largest_move_Å": 0.5, "lesser_sites_passed": 2}], "film's_bonds_changed_at_the_end": {"broken": {"Al–O": 3}, "made": {"Al–O": 1}}, "lasting_change_in_the_film_eV": 0.0}}, "cell 2": {"search": "185 pulls and 8 bands met 75 sites and 14 converged saddles, in 5,646 force calls, of which the last 4,080 gained little or nothing.", "barrier_eV": {"r²SCAN": 2.04, "r²SCAN+rVV10": 2.03, "PBEsol": 1.85, "HSE06": 1.98, "DD-PBE0": 1.91}, "r²SCAN": {"lowest_site": {"film's_bonds_changed": "none", "neighbours_Å": "O 2.04, O 2.14, Al 2.70, Al 3.14", "guest's_Bader_charge_e": -0.12, "cell's_moment_μB": 1.0, "guest's_Hirshfeld_moment_μB": 0.92, "highest_filled_level": {"over_the_film's_valence_edge_eV": 1.9, "share_on_the_guest": 0.82}, "lowest_empty_level": {"over_the_film's_valence_edge_eV": 3.59, "share_on_the_guest": 0.81}, "film's_strain_energy_eV": 0.85, "atoms_within_3.6_Å_of_the_guest_xyz": "O -1.58 -1.25 -0.34; O 1.20 1.03 1.45; Al -0.39 1.75 1.84; Al 1.00 -2.16 1.28; Al -2.73 0.01 0.09; O 2.53 -1.14 0.82; O 1.33 2.58 -0.86; O 0.22 -3.09 0.00; Al -0.35 2.93 -1.06; Si 2.57 0.22 1.79; O -0.22 -2.10 2.45; O -0.83 3.09 0.69; O -1.74 0.87 2.67; O 0.84 -2.09 -2.42; O -2.93 1.73 0.13; O 0.06 0.19 -3.48; O 2.51 -0.24 -2.47; Al -1.84 -3.00 -0.37"}, "highest_top": {"distance_from_the_lowest_site_Å": 6.1, "film's_bonds_changed_since_then": {"broken": {"Al–O": 1}}, "neighbours_Å": "O 2.06, O 2.07, Al 2.32, O 2.46", "guest's_Bader_charge_e": -0.15, "cell's_moment_μB": 1.0, "guest's_Hirshfeld_moment_μB": 0.86, "highest_filled_level": {"over_the_film's_valence_edge_eV": 2.44, "share_on_the_guest": 0.72}, "lowest_empty_level": {"over_the_film's_valence_edge_eV": 3.99, "share_on_the_guest": 0.76}, "film's_strain_energy_eV": 1.5, "atoms_within_3.6_Å_of_the_guest_xyz": "O 0.38 -1.94 0.61; O -0.47 1.18 -1.63; Al -1.41 -1.79 0.44; O -1.49 1.83 0.68; Al 2.01 -1.39 0.81; O 2.11 0.20 1.69; Si -1.73 1.89 -0.95; Al -2.28 0.63 1.82; O -1.85 -1.19 2.11; O -2.50 -1.43 -1.08; O 2.86 -1.04 -0.71; Al -0.20 0.53 -3.21; Al 1.03 0.89 3.01; O 1.80 0.51 -2.77; O -0.86 0.84 3.28"}, "hops": [{"top_eV": 1.49, "neighbours_at_the_top_Å": "O 2.16, O 2.24, Al 2.50, Al 2.56, O 2.56, O 2.62, O 2.66", "next_site_eV": 1.22, "neighbours_there_Å": "O 2.19, O 2.21, Al 2.48", "guest_moves_Å": 3.9, "film's_largest_move_Å": 0.5, "lesser_sites_passed": 2}, {"top_eV": 1.52, "top_is": "the highest point of a pull or a band, as no saddle converged", "neighbours_at_the_top_Å": "O 2.08, O 2.31, Al 2.38, O 2.60", "next_site_eV": 1.28, "neighbours_there_Å": "O 2.04, O 2.18, Al 2.33, O 2.60", "guest_moves_Å": 1.2, "film's_largest_move_Å": 0.7}, {"top_eV": 2.04, "neighbours_at_the_top_Å": "O 2.06, O 2.07, Al 2.32, O 2.46", "next_site_eV": 1.6, "neighbours_there_Å": "O 2.03, O 2.12, Al 2.43, O 2.49", "guest_moves_Å": 2.4, "film's_largest_move_Å": 0.6, "lesser_sites_passed": 1}, {"top_eV": 1.91, "neighbours_at_the_top_Å": "O 2.26, O 2.36, Al 2.43, O 2.44, Al 2.52, O 2.55", "next_site_eV": 1.25, "neighbours_there_Å": "O 2.20, O 2.46, O 2.49, Al 2.52, Al 2.61, O 2.66, O 2.68", "guest_moves_Å": 1.7, "film's_largest_move_Å": 0.5}, {"top_eV": 1.63, "neighbours_at_the_top_Å": "O 2.15, Al 2.52, O 2.59, O 2.63, Si 2.77, Al 3.19", "next_site_eV": 1.06, "neighbours_there_Å": "O 2.13, O 2.26, O 2.63", "guest_moves_Å": 2.2, "film's_largest_move_Å": 0.4, "lesser_sites_passed": 1}, {"top_eV": 1.24, "top_is": "the highest point of a pull or a band, as no saddle converged", "neighbours_at_the_top_Å": "O 2.13, O 2.40, Al 2.52, O 2.67", "next_site_eV": 0.42, "neighbours_there_Å": "O 2.15, O 2.22, Al 2.33, O 2.46", "guest_moves_Å": 1.7, "film's_largest_move_Å": 0.8, "lesser_sites_passed": 1}], "film's_bonds_changed_at_the_end": {"broken": {"Al–O": 1}}, "lasting_change_in_the_film_eV": 0.0}}}, "run_times": ["further relaxations at one charge, in r²SCAN at the searches' cutoff, in our DFT code, 2 runs (113 atoms): 107 to 122 s each on one H100.", "a stretch of the search for hops, in r²SCAN at the searches' cutoff, in our DFT code, 2 runs (113 atoms): 1,325 to 1,687 s each on one H100.", "bands that could complete a lower chain, in r²SCAN at the searches' cutoff, in our DFT code, 2 runs (113 atoms): 71 to 103 s each on one H100.", "single points in r²SCAN, with the search for lower states, in our DFT code, 6 runs (112 to 113 atoms): 110 to 509 s each on 8 vCPUs (AMD EPYC 9755).", "single points in r²SCAN, then r²SCAN+rVV10, then PBEsol, with the search for lower states, in our DFT code, 6 runs (113 atoms): 152 to 228 s each on 8 vCPUs (AMD EPYC 9755).", "single points in HSE06, then DD-PBE0, with the search for lower states, in our DFT code, 6 runs (113 atoms): 26 to 37 s each on one H100.", "relaxations of the film with the guest taken out, in r²SCAN at the searches' cutoff, in our DFT code, 2 runs (112 atoms): 193 to 278 s each on 4 vCPUs (AMD EPYC 9755)."]}